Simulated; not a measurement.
{"property": "binding energies and charge levels of a defect pair", "host": "rutile TiO₂", "formula": "TiO2", "space_group": "P4_2/mnm", "defect": "Al on a site of Ti next to Nb on a site of Ti", "symbol": "Al_Ti–Nb_Ti", "method": "The defects' values and the gaps are calculated by DFT, and not measured. The main ones are the hybrid HSE06's, with r²SCAN's beside them where those were obtained. The program is the DFT code, a plane-wave PAW code, at 420 eV, with one mean-value k-point in each supercell. In every functional the cell is held at r²SCAN's lattice, and the host's sites and the distances between them are r²SCAN's. At each charge r²SCAN relaxed many starts in the small cell (sites, bonds made or broken, spins and random moves), and the best of those in the main cell. HSE06 then relaxed the best few at the charges that might be stable, with further starts where a carrier might settle on one atom. Charged cells have Kumagai and Oba's correction (Phys. Rev. B 89, 195205), by our own code, with the static permittivity. Band edges are the perfect crystal's in the same functional, a hybrid's from a coarse mesh plus r²SCAN's change to a fine one, and they aren't shifted to the measured gap. As a check of the size, r²SCAN's lowest structures were relaxed again in the large cell. There is no spin–orbit coupling, dispersion term or vibrational energy. Each run's spin is collinear and fixed. Open shells with no net spin were tried only on dangling bonds in a covalent crystal, or where some moments had turned over by themselves. Holes on separate anions were mostly tried only with parallel spins, so their net spin is undecided.", "known_error": "Against 60 measured levels of pairs, most of them in Si and none a deep one in an oxide, this method's HSE06 missed by 0.09 eV on average and by at most 0.42, so close levels or spins may be in the wrong order, and 14 of the 60 came out metastable or at or beyond a band's edge. Against 18 measured binding energies HSE06 missed by 0.21 eV on average and by at most 0.74, nearly always binding too strongly. Other functionals' values weren't checked against measurements. Levels in wide-gap oxides and nitrides are probably less sure, since they move with the share of exact exchange. The large cell moved about 95% of r²SCAN's levels and bindings by 0.09 eV or less, though it tends to move a layered host's further. Searching 61 defects again, with three times the random moves, found a lower state in HSE06 for 5 of them, by 0.2 to 0.5 eV, and at 7 of 183 stable charges.", "definitions": "The two parts are nearest neighbours of their kinds of site, and an interstitial lies beside its partner or on an atom beside it. A binding energy is the separate parts' energy less the pair's, so it's positive where they attract. At a fixed charge the parts share it in the cheapest way that their counted states allow, which may leave a hole (h⁺) or an electron (e⁻) to the crystal. At a given Fermi level each has its own stable charge, and electrons come and go at that level. A neutral defect is the lowest of its neutral state and its charged ones with their carriers given to the crystal, at the band's edge or self-trapped. Each charge has the lowest sites, shape and spin that were found for it, so a level may join states on unlike sites. Levels are thermodynamic. Stable charges, structures and unlabelled values are HSE06's. A level at or just beyond an edge is of a localised state, and may lie inside the real gap, above all where HSE06's is too narrow. Another functional's values are for the same charges, from its own valence band, and may lie outside its own gap. They're left out where no such state was obtained in it, or its lowest isn't counted. A state isn't counted if a carrier has over 30% of its weight spread on the far half of the atoms, so shallow, hydrogen-like levels are missing, and such a donor or acceptor shows as charged across the gap. Nor is one in which the host breaks down at an extreme charge, by joining its anions with more holes than the parts bring or by further atoms leaving their sites, though most that have a milder charge's shape do count, as do most pairs with v_O at +2. Such states weren't searched in full. A state's energy is its cell's less the perfect cell's, with its electrons exchanged at the valence band's top and no reservoir for its atoms. Its nearest atoms are in Å from its middle. An atom's moment is the spin in its share of the cell, which can be a neighbour's dangling bond's. A small v is a vacancy.", "notes_with_values_in_HSE06_unless_they_name_another_method": ["Some of these results are doubtful; see the notes after them."], "band_gap_eV": {"HSE06": 3.38, "r2SCAN": 2.22}, "binding_energies": {"at_fixed_charge": [{"reaction": "Al_Ti(+1) + Nb_Ti(+1) → Al_Ti–Nb_Ti(+2)", "binding_eV": {"HSE06": 0.05}}, {"reaction": "Al_Ti(0) + Nb_Ti(+1) → Al_Ti–Nb_Ti(+1)", "binding_eV": {"HSE06": 0.06}}, {"reaction": "Al_Ti(-1) + Nb_Ti(+1) → Al_Ti–Nb_Ti(0)", "binding_eV": {"HSE06": 0.02, "r2SCAN": 0.02, "r2SCAN_in_the_large_cell": 0.03}}, {"reaction": "Al_Ti(-1) + Nb_Ti(0) → Al_Ti–Nb_Ti(-1)", "binding_eV": {"HSE06": 0.11}}], "by_fermi_level_in_HSE06": [{"fermi_level": "the host's own trapped hole's", "reaction": "Al_Ti(+1) + Nb_Ti(+1) → Al_Ti–Nb_Ti(+2)", "binding_eV": {"HSE06": 0.05}}, {"fermi_level": "mid-gap", "reaction": "Al_Ti(-1) + Nb_Ti(+1) → Al_Ti–Nb_Ti(0)", "binding_eV": {"HSE06": 0.02}}, {"fermi_level": "the host's own trapped electron's", "reaction": "Al_Ti(-1) + Nb_Ti(0) → Al_Ti–Nb_Ti(-1)", "binding_eV": {"HSE06": 0.11}}], "between_neutral_defects_in_HSE06": {"binding_eV": {"HSE06": 2.86}, "with_their_carriers_in_the_crystal": []}}, "stable_charges_in_HSE06": [2, 1, 0, -1], "charge_transition_levels": [{"transition": "(+2/+1)", "above_valence_band_eV": {"HSE06": 0.3}, "below_conduction_band_in_HSE06_eV": 3.08}, {"transition": "(+1/0)", "above_valence_band_eV": {"HSE06": 0.36}, "below_conduction_band_in_HSE06_eV": 3.02}, {"transition": "(0/-1)", "above_valence_band_eV": {"HSE06": 3.07}, "below_conduction_band_in_HSE06_eV": 0.31}], "parts_alone": {"Al_Ti": {"stable_charges_in_HSE06": [1, 0, -1], "charge_transition_levels": [{"transition": "(+1/0)", "above_valence_band_eV": {"HSE06": 0.31}, "below_conduction_band_in_HSE06_eV": 3.08}, {"transition": "(0/-1)", "above_valence_band_eV": {"HSE06": 0.32}, "below_conduction_band_in_HSE06_eV": 3.06}]}, "Nb_Ti": {"stable_charges_in_HSE06": [1, 0], "charge_transition_levels": [{"transition": "(+1/0)", "above_valence_band_eV": {"HSE06": 3.16}, "below_conduction_band_in_HSE06_eV": 0.22}]}}, "states": [{"method": "HSE06", "charge": 2, "stable_for_fermi_levels_eV": [0.0, 0.3], "net_spin_μB": 2, "structure": "One Al lies on a 6-fold site of Ti, with 6 O at 1.87 to 1.96 Å. One Nb lies on a 6-fold site of Ti, with 6 O at 1.90 to 2.11 Å. Those two atoms are 3.47 Å apart. Its largest moments, in μB, are 0.88 on O and 0.86 on O.", "energy_eV": {"HSE06": -92.931}, "of_which_Kumagai_Oba_correction_eV": -0.081, "nearest_atoms": ["Al 1.11 -1.13 -0.71", "Nb -1.11 1.13 0.71", "O 1.99 -2.01 0.69", "O 0.22 -0.23 0.68", "O 2.44 0.23 -0.83", "O -0.26 -2.47 -0.79", "O -0.31 2.09 2.18", "O 1.99 -2.01 -2.19", "O -0.32 2.09 -0.81", "O 0.20 -0.22 -2.19", "O -2.11 0.29 2.18", "O -2.11 0.30 -0.80", "O -2.63 2.60 0.70"], "next_state_found": {"method": "HSE06", "higher_by_eV": {"HSE06": 0.14}, "net_spin_μB": 2, "structure": "One Al lies on a 6-fold site of Ti, with 6 O at 1.90 to 1.92 Å. One Nb lies on a 6-fold site of Ti, with 6 O at 1.91 to 2.10 Å. Those two atoms are 3.49 Å apart. Its largest moments, in μB, are 0.86 on O and 0.86 on O."}}, {"method": "HSE06", "charge": 1, "stable_for_fermi_levels_eV": [0.3, 0.36], "net_spin_μB": 1, "structure": "One Al lies on a 6-fold site of Ti, with 6 O at 1.87 to 1.96 Å. One Nb lies on a 6-fold site of Ti, with 6 O at 1.89 to 2.15 Å. Those two atoms are 3.50 Å apart. Its largest moments, in μB, are 0.88 on O.", "energy_eV": {"HSE06": -92.627}, "of_which_Kumagai_Oba_correction_eV": -0.028, "nearest_atoms": ["Al 1.11 -1.14 -0.72", "Nb -1.11 1.14 0.72", "O 1.96 -1.99 0.71", "O 0.20 -0.22 0.68", "O 1.95 -1.98 -2.20", "O -0.34 2.11 2.21", "O -0.32 -2.45 -0.77", "O -0.36 2.12 -0.78", "O 2.43 0.30 -0.77", "O 0.16 -0.19 -2.15", "O -2.14 0.31 2.20", "O -2.15 0.32 -0.77", "O -2.66 2.63 0.72"]}, {"method": "HSE06", "charge": 0, "stable_for_fermi_levels_eV": [0.36, 3.07], "net_spin_μB": 0, "structure": "One Al lies on a 6-fold site of Ti, with 6 O at 1.90 to 1.97 Å. One Nb lies on a 6-fold site of Ti, with 6 O at 1.91 to 2.10 Å. Those two atoms are 3.50 Å apart.", "energy_eV": {"HSE06": -92.267}, "of_which_Kumagai_Oba_correction_eV": 0, "nearest_atoms": ["Al 1.11 -1.14 -0.74", "Nb -1.11 1.14 0.74", "O 1.98 -2.01 -2.18", "O 0.22 -0.24 0.69", "O 1.99 -2.01 0.71", "O 0.21 -0.24 -2.18", "O -0.30 2.07 2.23", "O -0.31 2.08 -0.75", "O -0.29 -2.52 -0.73", "O 2.49 0.27 -0.74", "O -2.10 0.27 2.23", "O -2.11 0.28 -0.75", "O -2.62 2.59 0.75"]}, {"method": "HSE06", "charge": -1, "stable_for_fermi_levels_eV": [3.07, 3.38], "net_spin_μB": 1, "structure": "One Al lies on a 6-fold site of Ti, with 6 O at 1.90 to 1.97 Å. One Nb lies on a 6-fold site of Ti, with 6 O at 1.91 to 2.10 Å. Those two atoms are 3.52 Å apart. Its largest moments, in μB, are 0.72 on Ti.", "energy_eV": {"HSE06": -89.192}, "of_which_Kumagai_Oba_correction_eV": -0.001, "nearest_atoms": ["Al 1.12 -1.12 -0.76", "Nb -1.12 1.12 0.76", "O 1.99 -2.00 -2.20", "O 0.23 -0.24 0.67", "O -0.25 2.13 2.14", "O 2.00 -2.01 0.69", "O 0.22 -0.23 -2.20", "O -2.14 0.24 2.14", "O -0.29 -2.50 -0.75", "O 2.49 0.28 -0.75", "O -0.30 2.09 -0.79", "O -2.11 0.29 -0.79", "O -2.61 2.60 0.73", "Ti -1.20 1.19 3.69"]}], "search": {"charges_tried": [-2, -1, 0, 1, 2, 3], "r2SCAN_relaxations_in_the_small_cell": 257, "r2SCAN_relaxations_in_the_main_cell": 11, "HSE06_relaxations": 12}, "host_crystal": {"lattice": "relaxed in r²SCAN", "primitive_cell_Å": ["0.0000 0.0000 2.9535", "4.5969 0.0000 0.0000", "0.0000 4.5969 0.0000"], "atoms_Å": ["Ti 0.0000 0.0000 0.0000", "Ti 2.2985 2.2985 1.4767", "O 1.4004 1.4004 0.0000", "O 3.1965 3.1965 0.0000", "O 0.8980 3.6989 1.4767", "O 3.6989 0.8980 1.4767"], "static_permittivity_in_r2SCAN_xx_yy_zz": ["taken as 300, since a polar vibration is very soft", "taken as 300, since a polar vibration is very soft", "taken as 300, since a polar vibration is very soft"], "supercells": {"small": {"atoms": 78, "nearest_image_Å": 9.7}, "main": {"atoms": 144, "nearest_image_Å": 12.8, "matrix": [[3, 0, 2], [-3, 2, 0], [-3, 0, 2]], "k_point": [0.23, -0.23, 0.25]}, "large": {"atoms": 324, "nearest_image_Å": 16.4}}}, "notes_on_the_results": {"notes_with_values_in_HSE06_unless_they_name_another_method": ["This host has a very soft polar vibration, so its defects' energies depend more than most on the cell and the lattice.", "In HSE06 the host traps a hole by itself, 0.20 eV from the band's edge, so a further one that a defect holds no more than 0.05 eV deeper isn't counted.", "In HSE06 the host traps an electron by itself, 0.10 eV from the band's edge, so a further one that a defect holds no more than 0.05 eV deeper isn't counted."]}, "run_times": ["search of many r²SCAN relaxations, four at a time, in the small cell, 9 runs (78 atoms): 315 to 1,018 s each on 16 vCPUs (AMD EPYC).", "r²SCAN relaxation, in the main cell, 12 runs: 44 to 369 s each on 8 vCPUs (AMD EPYC, Intel Xeon).", "HSE06 band edges, in the primitive cell (6 atoms): 9 s on 32 vCPUs (AMD EPYC).", "r²SCAN band edges, in the primitive cell, 2 runs (6 atoms): 6 to 11 s each on 32 vCPUs (AMD EPYC).", "HSE06 relaxation, in the main cell, 13 runs: 6 to 23 s each on one H100.", "r²SCAN relaxation, in the large cell: 66 s on 32 vCPUs (AMD EPYC).", "r²SCAN relaxation, in the large cell: 8 s on one H100."]}